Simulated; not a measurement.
{"formula": "Sr2CrO4", "space_group": "Pna2_1", "property": "magnetic ordering temperature, exchange couplings and magnons", "method": {"name": "r²SCAN+U (U = 1 eV on Cr) fit to collinear orders' energies, with a classical Monte Carlo", "program": "The DFT code and UppASD 6.0.2", "known_error": "On oxides and fluorides with a U it was mostly too low, and came within a quarter of the measured ordering temperature for 7 of 9 in our first test but only 1 of 11 in a second, where it gave 0.1 to 2 times the measured one, and it was far too high for a ferromagnetic iodide."}, "notes": ["These values belong to the calculated collinear order, which may well not be the real one, and another order would have others.", "The couplings are from the energies of collinear orders, with the relaxed crystal held. 21 runs were made, in cells of up to 56 atoms. The k-meshes have 12 to 24 points.", "The Curie–Weiss temperature is much rougher than an ordering temperature, and can have the wrong sign where couplings compete.", "A coupling's neighbours are the number of such pairs that an atom of its first site has, on average.", "With the same couplings, quantum spins S would have mean-field and Curie–Weiss temperatures (S + 1)/S times as large as these classical ones.", "With a U the couplings and magnons may still be too strong. Classical spins order too low, which can hide that in the temperature.", "The remaining notes are on the crystal's structure and ground state.", "A crystal with this formula and space group has been made, but this one began from another, predicted structure, and needn't have the same arrangement of atoms.", "In our tests on oxides, the gap in r²SCAN with a U missed measured ones by 0.5 eV on average, and was about as often too wide as too narrow.", "r²SCAN+U can choose the wrong magnetic order, or give one to a crystal that really has none."], "caution": "Some of these results are doubtful; see the notes after them.", "structure": {"cell": {"a": 7.198, "b": 10.023, "c": 5.773}, "sites": [["Sr", "4a", -0.01, 0.1996, 0.0116], ["Sr", "4a", 0.1553, 0.4284, 0.5], ["Cr", "4a", 0.2012, 0.0854, 0.4934], ["O", "4a", 0.0243, 0.9532, 0.8967], ["O", "4a", 0.1595, 0.4405, 0.0399], ["O", "4a", 0.2005, 0.6489, 0.7337], ["O", "4a", 0.2604, 0.7103, 0.2045]], "relaxed_in": "r²SCAN+U (U = 1 eV on Cr)", "starting_structure": "a guess, made by putting other elements into another crystal's structure, and relaxing or resizing it with learned potentials"}, "values": {"curie_temperature_K": 5.1, "mean_field_temperature_K": 7.2, "curie_weiss_temperature_K": 7.2, "model_keeps_the_order": true, "magnon_bandwidth_meV": 3.7, "spin_wave_stiffness_meV_Å2": 7.9, "exchange_stiffness_pJ_per_m": 0.06, "mean_spins_with_what_they_induce_μB": {"Cr": 2.0}, "chief_couplings": [{"pair": "Cr–Cr", "distance_Å": 4.43, "neighbours": 2, "J_meV": 0.37}, {"pair": "Cr–Cr", "distance_Å": 4.88, "neighbours": 2, "J_meV": -0.03}, {"pair": "Cr–Cr", "distance_Å": 5.46, "neighbours": 2, "J_meV": 0.36}, {"pair": "Cr–Cr", "distance_Å": 5.77, "neighbours": 2, "J_meV": -0.03}, {"pair": "Cr–Cr", "distance_Å": 5.83, "neighbours": 2, "J_meV": 0.26}, {"pair": "Cr–Cr", "distance_Å": 5.83, "neighbours": 2, "J_meV": -0.07}, {"pair": "Cr–Cr", "distance_Å": 7.2, "neighbours": 2, "J_meV": 0.02}, {"pair": "Cr–Cr", "distance_Å": 7.56, "neighbours": 2, "J_meV": 0.07}, {"pair": "Cr–Cr", "distance_Å": 7.63, "neighbours": 2, "J_meV": -0.01}]}, "ground_state": {"method": "r²SCAN+U", "program": "dft", "energy_above_hull_meV_per_atom": 15, "magnetic_order": "ferromagnetic", "kind_of_order_is_decided_in_this_method": false}, "notes_on_the_results": {"notes": ["Some of its fitted couplings may be false, so none of these values can be relied on.", "They are fitted to E = −Σ J e·e over pairs of unit vectors, so a positive J favours parallel spins. There are 11 couplings, out to 8.7 Å, which take in those of longer bonds. Of the couplings, 2 are too small to tell from none, and taken as none. The fit has no separate term for one bond within that reach, at 7.56 Å, so its coupling is either missing or taken in by others. The fit misses the energies by 0.00 meV per spin, where those energies span 1.8 meV per spin.", "All of one atom's couplings add up to: Cr +1.86 meV.", "In the model this order is stable against every small turn, so no spiral, canting or other order lies lower.", "The magnons are from linear spin-wave theory without anisotropy. Their stiffness is the geometric mean of three principal values that run from 5.2 to 11 meV Å².", "The fit has strong couplings of opposite signs at about 5.8 Å. They may stand in for a longer bond that it lacks, in which case its ordering temperature and magnons may be far off.", "The remaining notes are on the crystal's structure and ground state.", "The crystal's relaxation moved far from the starting structure.", "The crystal lies 15 meV per atom above another structure of this formula, a measured one (COD 1539958) in space group Pna2_1 too but with its atoms arranged differently.", "The magnetic order is undecided, since the lowest states are too close to rank with confidence.", "The gap depends on the order: in r²SCAN+U and on the same k-points, another state, with opposed spins and no net moment, has a gap that is 0.09 eV wider."]}, "run_times": {"this_property": ["r²SCAN+U single point, 20 runs (spin-polarised): from 12 s (28 atoms, 24 k-points) to 53 s (56 atoms, 12 k-points) on 16 vCPUs (Intel Xeon), summing to 11 min.", "r²SCAN+U single point (28 atoms, 24 k-points, spin-polarised): 78 s on 4 vCPUs (Intel Xeon).", "UppASD, classical Heisenberg Monte Carlo temperature scan with the model's ground state and spin waves (4 spins and 36 couplings per cell, supercells of some thousands of spins): 12 s on 16 vCPUs (Intel Xeon).", "Together these used 3.0 vCPU-hours."]}}